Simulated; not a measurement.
{"material": "I4/mmm ZrH₂(101) on Cmc2₁ WP₂(111)", "family": "joints between two conductors", "design": {"substrate": "WP2", "film": "ZrH2", "fit": 1}, "method": "One abrupt interface between two stoichiometric slabs in vacuum, at 0 K, with the film strained to the substrate. Indices are on the axes of each space group's standard setting. Each crystal was relaxed beforehand in r²SCAN+rVV10 in VASP. The learned potential PET-MAD ranked its faces and endings, and with D3 chose the arrangement, and but for magnetic metals and some other magnets set the film's thinning and inner displacements and each slab's far face, which DFT holds as they are. r²SCAN+rVV10 in our DFT code (PAW, 480 eV, dipole correction) relaxed up to 6 Å on each side of the interface, and the same atoms of each slab alone, for up to three pairs of endings. The values are those of the pair with the highest work of separation less the cost of its two cuts, which is the potential's less what the bare slabs gain in DFT.", "check_against_measurements": {"summary": "The works were compared with published values for 30 pairs. The 6 pairs of solid elements, whose values rest on estimated surface energies, were 0.27 J/m² off (root mean square), but the 24 of a metal on a carbide, nitride or boride, mostly measured as liquid drops and then raised by 28% (the median by which the solid metals' calculated surface energies exceed their liquids' measured surface tensions), were 1.3 J/m² too high on average, and their differences hardly beat predicting none (1.15 against 1.26 J/m²). The work functions of 41 faces, nearly all of elements, were 0.31 eV off, and 0.11 eV too low on average. Works between other compounds, and the distance, are unchecked. About a fifth of the library was added after this comparison: most of its magnets, ordered alloys and semimetals, every crystal of over 24 atoms, and those with Pr, Nd or a noble gas.", "properties": {"work of separation": {"bar": "missed, with an error in a change of 1.18 J/m², against a bar of 0.45 and 1.44 for predicting no change", "least_change_taken_as_resolved": "1.45 J/m²"}, "contact potential": {"bar": "missed, with an error in a change of 0.41 eV, against a bar of 0.30 and 0.82 for predicting no change", "least_change_taken_as_resolved": "0.45 eV"}}}, "warnings": ["Nothing tests how far the two crystals would react in time, or whether this interface could be grown. Other faces, endings or oxygen contents can give very different values."], "caution": "Some of these results are doubtful; see the notes after them.", "substrate": {"formula": "WP2", "space_group": "Cmc2_1", "lattice_lengths_A": [3.172, 11.144, 4.972], "face": "(111)", "cells_in_the_ending": 1, "outer_planes_before_relaxing": "P, W at 0.4 Å, WP₂ at 1.1 Å, P at 1.4 Å", "on_the_relaxed_bare_face": "each element's outermost atom lies at a depth of 0.0 Å for P and 0.7 Å for W", "bare_work_function_eV": 4.64}, "film": {"formula": "ZrH2", "space_group": "I4/mmm", "lattice_lengths_A": [3.508, 3.508, 4.443], "face": "(101)", "cells_in_the_ending": 1, "outer_planes_before_relaxing": "H, Zr at 0.7 Å, H at 1.4 Å, H at 2.8 Å", "on_the_relaxed_bare_face": "each element's outermost atom lies at a depth of 0.0 Å for H and 0.9 Å for Zr", "note": "The lattice lengths are the unstrained crystal's, and the bare levels the strained film's.", "bare_work_function_eV": 3.87}, "fit": "7 cells of ZrH₂(101) on 2 of WP₂(111), with [1-3-1] along [10-1], in 67.6 Å² and 144 atoms; the film is strained by +1.0% and −3.7% in the plane and +1.2% along its normal", "values": {"work_of_separation_J_per_m2": 2.4, "shortest_distance_across_A": 1.86, "contact_potential_eV": -0.77}, "standard_errors": {}, "definitions": {"work_of_separation_J_per_m2": "The energy to part the interface into two relaxed slabs, with the film still strained.", "shortest_distance_across_A": "The shortest distance between an atom of the substrate and one of the film.", "contact_potential_eV": "The film's work function less the substrate's, on the bare faces that join."}, "search": ["the learned potential PET-MAD, with D3's dispersion, relaxed 32 placings, and has a work of separation of 2.62 J/m² for this one", "WP₂ ends, before relaxing and in one cell of its face, in P, W at 0.4 Å, WP₂ at 1.1 Å, P at 1.4 Å", "ZrH₂ ends, before relaxing and in one cell of its face, in H, Zr at 0.7 Å, H at 1.4 Å, H at 2.8 Å"], "other_endings": [], "bonding": "shortest distance across 1.86 Å (H–W, the film's atom first); contacts within 1.17 times their covalent radii and 0.7 Å of both atoms' shortest: H–W 4.4 per nm² at 1.86–2.07 Å, Zr–P 17.8 per nm² at 2.53–3.26 Å, Zr–W 3.0 per nm² at 3.35–3.51 Å", "structure": {"cell_A": [[0.868, 5.833, 0.0], [-11.587, 0.0, 0.0], [0.0, 0.0, 35.84]], "symbols": "P W P P W P P W P P W P P W P P W P P W P P W P P W P P W P P W P P W P P W P P W P P W P P W P P W P P W P P W P P W P H Zr H H Zr H H Zr H H Zr H H Zr H H Zr H H Zr H H Zr H H Zr H H Zr H H Zr H H Zr H H Zr H H Zr H H Zr H H Zr H H Zr H H Zr H H Zr H H Zr H H Zr H H Zr H H Zr H H Zr H H Zr H H Zr H H Zr H H Zr H", "substrate_atoms": 60, "positions_from_the_learned_potential_A": [[-4.29, 3.59, 6.51], [-2.78, 5.48, 6.88], [-11.45, 0.86, 6.71], [-2.81, 1.99, 6.8], [-0.66, 3.04, 7.53], [-0.5, 5.47, 7.69], [-3.46, 5.18, 9.06], [-2.7, 1.23, 9.24], [-4.91, 2.4, 9.27], [-2.04, 3.61, 9.5], [0.14, 4.63, 10.07], [-0.54, 1.25, 10.43], [-3.45, 0.89, 11.6], [-1.87, 2.8, 11.84], [-4.08, 3.97, 11.86], [-1.18, 5.17, 12.09], [-5.66, 0.38, 12.66], [0.31, 2.82, 13.02], [-2.6, 2.48, 14.2], [-1.0, 4.38, 14.43], [-3.21, 5.55, 14.44], [-1.2, 0.91, 14.71], [-4.8, 1.92, 15.24], [-4.63, 4.38, 15.55], [-1.77, 3.99, 16.8], [-1.03, 0.08, 17.04], [-3.23, 1.17, 17.11], [-0.35, 2.42, 17.28], [-3.93, 3.43, 17.68], [-3.92, 5.77, 18.15], [-10.08, 3.59, 6.51], [-8.57, 5.48, 6.88], [-5.66, 0.86, 6.71], [-8.6, 1.99, 6.8], [-6.45, 3.04, 7.53], [-6.3, 5.47, 7.69], [-9.25, 5.18, 9.06], [-8.49, 1.23, 9.24], [-10.71, 2.4, 9.27], [-7.84, 3.61, 9.5], [-5.65, 4.63, 10.07], [-6.33, 1.25, 10.43], [-9.25, 0.89, 11.6], [-7.66, 2.8, 11.84], [-9.87, 3.97, 11.86], [-6.97, 5.17, 12.09], [-11.45, 0.38, 12.66], [-5.48, 2.82, 13.02], [-8.39, 2.52, 14.2], [-6.81, 4.38, 14.43], [-8.98, 5.6, 14.44], [-7.0, 0.93, 14.67], [-10.6, 1.99, 15.24], [-10.41, 4.43, 15.54], [-7.51, 4.07, 16.93], [-6.83, 0.13, 16.94], [-8.95, 1.45, 17.08], [-6.14, 2.43, 17.3], [-9.78, 3.68, 17.72], [-10.38, 0.19, 18.04], [-3.71, 2.33, 29.33], [-5.5, 1.76, 28.44], [-2.14, 2.86, 27.76], [-5.76, 1.7, 26.4], [-2.39, 2.8, 25.62], [-4.23, 2.22, 24.92], [-2.58, 2.78, 23.56], [-4.41, 2.2, 22.86], [-6.24, 1.67, 22.06], [-4.45, 2.35, 20.78], [-4.29, 4.34, 20.31], [-3.03, 3.0, 19.32], [-0.53, 1.49, 29.33], [-2.32, 0.93, 28.44], [-10.54, 2.02, 27.76], [-2.57, 0.87, 26.4], [-10.79, 1.96, 25.62], [-1.04, 1.39, 24.92], [-10.98, 1.9, 23.57], [-1.24, 1.39, 22.85], [-3.03, 0.84, 22.07], [-1.36, 1.45, 20.75], [-1.0, 3.42, 19.64], [0.19, 1.86, 19.85], [-1.68, 4.83, 29.33], [-3.48, 4.26, 28.44], [-0.11, 5.36, 27.76], [-3.73, 4.2, 26.4], [-0.37, 5.3, 25.62], [-2.2, 4.72, 24.92], [-0.52, 5.27, 23.57], [-2.31, 4.7, 22.85], [-4.17, 4.15, 22.31], [-2.31, 4.8, 20.69], [-3.09, 0.97, 19.89], [-0.77, 5.52, 18.92], [-8.93, 0.66, 29.33], [-10.72, 0.1, 28.44], [-7.36, 1.19, 27.76], [-10.97, 0.04, 26.4], [-7.61, 1.13, 25.62], [-9.44, 0.56, 24.92], [-7.81, 1.11, 23.56], [-9.62, 0.48, 22.89], [-10.59, 5.78, 22.24], [-9.72, 0.26, 20.86], [-9.51, 2.15, 20.12], [-8.05, 0.96, 19.51], [-10.09, 3.99, 29.33], [-0.29, 3.43, 28.44], [-8.51, 4.52, 27.76], [-0.54, 3.37, 26.4], [-8.77, 4.46, 25.62], [-10.6, 3.89, 24.92], [-8.96, 4.39, 23.57], [-10.8, 3.82, 22.86], [-1.01, 3.3, 22.03], [-10.92, 3.74, 20.8], [0.83, 5.72, 20.21], [-9.37, 4.03, 19.51], [-4.87, 5.66, 29.33], [-6.66, 5.1, 28.44], [-4.17, 0.36, 27.76], [-6.92, 5.04, 26.4], [-4.42, 0.3, 25.62], [-5.39, 5.56, 24.92], [-4.6, 0.25, 23.55], [-5.61, 5.55, 22.85], [-7.4, 4.94, 22.03], [-5.83, 5.58, 20.73], [-6.19, 1.65, 19.85], [-4.85, 0.48, 20.95], [-6.9, 3.16, 29.33], [-8.69, 2.6, 28.44], [-5.33, 3.69, 27.76], [-8.94, 2.54, 26.4], [-5.58, 3.63, 25.62], [-7.42, 3.06, 24.92], [-5.78, 3.6, 23.56], [-7.59, 3.03, 22.82], [-9.42, 2.42, 22.16], [-7.68, 2.94, 20.72], [-7.52, 4.84, 19.79], [-5.98, 3.61, 19.58]], "relaxed_positions_A": [[-4.29, 3.59, 6.51], [-2.78, 5.48, 6.88], [-11.45, 0.86, 6.71], [-2.81, 1.99, 6.8], [-0.66, 3.04, 7.53], [-0.5, 5.47, 7.69], [-3.46, 5.18, 9.06], [-2.7, 1.23, 9.24], [-4.91, 2.4, 9.27], [-2.04, 3.61, 9.5], [0.14, 4.63, 10.07], [-0.54, 1.25, 10.43], [-3.45, 0.89, 11.6], [-1.87, 2.8, 11.84], [-4.08, 3.97, 11.86], [-1.18, 5.17, 12.09], [-5.66, 0.38, 12.66], [0.31, 2.83, 13.03], [-2.6, 2.48, 14.2], [-1.0, 4.38, 14.43], [-3.2, 5.54, 14.44], [-1.19, 0.92, 14.71], [-4.8, 1.93, 15.26], [-4.63, 4.39, 15.57], [-1.75, 4.0, 16.81], [-1.0, 0.11, 17.04], [-3.2, 1.2, 17.12], [-0.33, 2.44, 17.33], [-3.91, 3.44, 17.7], [-3.88, 5.78, 18.19], [-10.08, 3.59, 6.51], [-8.57, 5.48, 6.88], [-5.66, 0.86, 6.71], [-8.6, 1.99, 6.8], [-6.45, 3.04, 7.53], [-6.3, 5.47, 7.69], [-9.25, 5.18, 9.06], [-8.49, 1.23, 9.24], [-10.71, 2.4, 9.27], [-7.84, 3.61, 9.5], [-5.65, 4.63, 10.07], [-6.33, 1.25, 10.43], [-9.25, 0.89, 11.6], [-7.66, 2.8, 11.84], [-9.87, 3.97, 11.86], [-6.97, 5.17, 12.09], [-11.45, 0.38, 12.66], [-5.48, 2.82, 13.03], [-8.39, 2.49, 14.21], [-6.8, 4.37, 14.43], [-8.98, 5.58, 14.45], [-6.99, 0.92, 14.7], [-10.6, 1.98, 15.26], [-10.42, 4.44, 15.57], [-7.49, 4.07, 16.96], [-6.8, 0.12, 16.98], [-8.94, 1.44, 17.1], [-6.12, 2.44, 17.33], [-9.76, 3.68, 17.76], [-10.36, 0.2, 18.07], [-3.66, 2.39, 29.4], [-5.46, 1.82, 28.5], [-2.09, 2.91, 27.83], [-5.71, 1.76, 26.47], [-2.35, 2.85, 25.69], [-4.18, 2.28, 24.98], [-2.54, 2.84, 23.62], [-4.39, 2.25, 22.91], [-6.23, 1.71, 22.13], [-4.44, 2.39, 20.83], [-4.31, 4.35, 20.31], [-3.0, 3.04, 19.32], [-0.48, 1.55, 29.4], [-2.27, 0.99, 28.5], [-10.49, 2.08, 27.83], [-2.52, 0.93, 26.47], [-10.75, 2.02, 25.69], [-1.0, 1.45, 24.98], [-10.95, 1.93, 23.65], [-1.22, 1.42, 22.9], [-3.01, 0.9, 22.1], [-1.33, 1.48, 20.8], [-1.0, 3.43, 19.77], [0.2, 1.85, 19.81], [-1.64, 4.89, 29.4], [-3.43, 4.32, 28.5], [-0.07, 5.41, 27.83], [-3.68, 4.26, 26.47], [-0.32, 5.35, 25.69], [-2.15, 4.78, 24.98], [-0.49, 5.32, 23.64], [-2.29, 4.76, 22.88], [-4.15, 4.2, 22.33], [-2.33, 4.82, 20.74], [-3.09, 1.01, 19.91], [-0.79, 5.52, 18.97], [-8.88, 0.72, 29.4], [-10.67, 0.16, 28.5], [-7.31, 1.25, 27.83], [-10.92, 0.1, 26.47], [-7.56, 1.19, 25.69], [-9.4, 0.62, 24.98], [-7.78, 1.16, 23.62], [-9.61, 0.52, 22.94], [-10.57, 5.8, 22.27], [-9.74, 0.3, 20.93], [-9.54, 2.22, 20.21], [-8.06, 1.02, 19.56], [-10.04, 4.05, 29.4], [-0.24, 3.49, 28.5], [-8.47, 4.58, 27.83], [-0.5, 3.43, 26.47], [-8.72, 4.52, 25.69], [-10.55, 3.95, 24.98], [-8.93, 4.43, 23.63], [-10.8, 3.85, 22.92], [-1.01, 3.34, 22.07], [-10.88, 3.76, 20.88], [0.8, 5.73, 20.23], [-9.36, 4.07, 19.54], [-4.82, 5.72, 29.4], [-6.61, 5.16, 28.5], [-4.12, 0.41, 27.83], [-6.87, 5.1, 26.47], [-4.37, 0.35, 25.69], [-5.34, 5.62, 24.98], [-4.57, 0.3, 23.61], [-5.59, 5.59, 22.91], [-7.39, 5.0, 22.1], [-5.82, 5.63, 20.76], [-6.19, 1.67, 19.89], [-4.84, 0.49, 21.03], [-6.85, 3.22, 29.4], [-8.64, 2.66, 28.5], [-5.28, 3.75, 27.83], [-8.9, 2.6, 26.47], [-5.53, 3.69, 25.69], [-7.37, 3.12, 24.98], [-5.73, 3.66, 23.63], [-7.56, 3.07, 22.87], [-9.39, 2.46, 22.24], [-7.68, 2.98, 20.77], [-7.53, 4.89, 19.91], [-6.03, 3.65, 19.6]], "largest_force_eV_per_A": 0.069}, "notes_on_the_results": {"warnings": ["The joined cell has rearranged, moving an atom of H in ZrH₂ by 1.6 Å, and another search could end elsewhere."]}, "run_times": ["structure search with the learned potential PET-MAD and D3 (144 atoms): 253 s on 16 vCPUs (AMD EPYC).", "r²SCAN+rVV10 relaxation of a slab in our DFT code, 3 runs (60 to 144 atoms): 71 to 170 s each on 16 vCPUs (AMD EPYC, Intel Xeon).", "r²SCAN+rVV10 single point of a slab in our DFT code, 3 runs (60 to 144 atoms): 61 to 164 s each on 16 vCPUs (AMD EPYC, Intel Xeon)."]}